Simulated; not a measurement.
{"formula": "ScMn2BC", "space_group": "Cmcm", "property": "surface energy and work function", "of": {"face": "(1 1 2)", "termination": "Mn, with B at 0.15 Å beneath it as cut"}, "method": {"name": "r²SCAN on a slab", "program": "dft", "known_error": "In our r²SCAN tests on four faces of Fe and Ni, work functions were 0.25 to 1.0 eV too low, and Fe's mean surface energy matched measurement; other magnets' are untested."}, "notes": ["Those differ slightly, which adds to the error of any difference between the runs, and can by itself fail a check.", "The slab was started in the crystal's magnetic order, and no other was tried at the face.", "The surface stress is rough: in our test on one face of a metal, it went from 0.8 to 1.9 N/m with the mesh and the thickness.", "The moments are sizes, for each element's outermost atoms, however deep those lie. Each is within a sphere whose radius is about 0.4 of its atom's shortest bond, so a change in that bond at the face changes the value by that alone.", "The slab is bare and stoichiometric. A learned potential (PET-OMat) chose its cut and starting positions, from which r²SCAN relaxed it. A reconstruction may have been missed, and no other thickness was tried.", "The remaining notes are on the crystal's structure and ground state.", "r²SCAN can give a metal moments that are too large, or that the real one lacks, and can choose the wrong order."], "caution": "The crystal's structure or ground state is in some doubt; see the notes after the results.", "structure": {"cell": {"a": 3.287, "b": 10.073, "c": 6.575}, "sites": [["Sc", "4c", 0, 0.4586, 0.25], ["Mn", "8f", 0, 0.1764, 0.0627], ["B", "4c", 0, 0.7373, 0.25], ["C", "4a", 0, 0, 0]], "relaxed_in": "r²SCAN", "starting_structure": "a calculated one from the Alexandria database", "slab": {"atoms": 50, "thickness_A": 11.3, "surface_cell": {"a": 5.3, "b": 9.3, "gamma": 77.3}}}, "values": {"surface_energy_J_per_m2": 1.99, "work_function_eV": 3.94, "tensile_surface_stress_averaged_over_directions_N_per_m": 0.5, "outer_atoms_move_out_from_slab_middle_A": {"Mn": 0.06}, "moment_within_spheres_of_topmost_atoms_μB": {"Mn": 2.96}, "their_moment_within_spheres_in_the_crystal_μB": {"Mn": 1.55}}, "ground_state": {"method": "r²SCAN", "program": "dft", "energy_above_hull_meV_per_atom": 43, "magnetic_order": "antiferromagnetic", "kind_of_order_is_decided_in_this_method": false}, "notes_on_the_results": {"notes": ["The cut breaks 20.8 Sc–Mn (2.96 to 3.10 Å), 12.5 Mn–B (2.14 to 2.23 Å), 8.3 Mn–Mn (2.36 to 2.46 Å), 8.3 Sc–C (2.36 Å), 8.3 Sc–Sc (3.29 to 3.39 Å) and 4.2 Sc–B (2.77 Å) bonds per nm², for the two new faces together.", "The remaining notes are on the crystal's structure and ground state.", "The magnetic order is undecided, since the lowest states are too close to rank with confidence."]}, "run_times": {"this_property": ["The learned potential PET-OMat, first guess at the structure, which DFT may not use (10 atoms): 8 s on 4 vCPUs (Intel Xeon).", "The learned potential PET-OMat, screening and relaxations of candidate slabs, 3 runs (at most 96 atoms): from 42 s (1 face) to 3.6 min (14 faces) on 16 vCPUs, summing to 5.7 min.", "r²SCAN relaxation in a fixed cell (50 atoms, 28 k-points, spin-polarised, cell with vacuum, 7 steps): 5.3 min on 16 vCPUs (AMD EPYC).", "r²SCAN single point, 3 runs (spin-polarised): from 66 s (10 atoms, 2,160 k-points) to 4.8 min (50 atoms, 66 k-points, cell with vacuum) on 16 vCPUs, summing to 7.1 min.", "r²SCAN relaxation in a fixed cell, 2 runs (spin-polarised, cell with vacuum): 97 s (20 atoms, 121 k-points, 6 steps) and 3.1 min (70 atoms, 24 k-points, 5 steps) on 16 vCPUs (Intel Xeon).", "r²SCAN single point, 5 runs (spin-polarised): from 92 s (10 atoms, 2,890 k-points) to 5.5 min (40 atoms, 99 k-points, cell with vacuum) on 16 vCPUs (Intel Xeon), summing to 16 min.", "r²SCAN relaxation in a fixed cell (40 atoms, 42 k-points, spin-polarised, cell with vacuum, 6 steps): 75 min on 16 vCPUs (Intel Xeon).", "Together these used 30 vCPU-hours.", "These runs were for 4 cuts of its faces together."]}}